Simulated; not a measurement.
{"formula": "Ge2ON2", "space_group": "Imm2", "property": "lattice thermal conductivity", "of": {"temperature_K": 600}, "method": {"name": "the phonons' Boltzmann equation with three-phonon, four-phonon and isotope scattering, and wave-like tunnelling between branches, on forces from r²SCAN", "program": "The DFT code, phono3py 4.13 and FourPhonon 1.3, with our own scripts for the force constants", "known_error": "In our test of r²SCAN near 300 K on 44 crystals that are bonded in three dimensions, it lay typically 13% above single crystals' measured values and 50% above polycrystals', and one in ten was off by a factor of 2."}, "notes": ["The conductivity is a mean over directions, for the perfect lattice as it is at 0 K, whether or not that survives to this temperature.", "The force constants were fitted to the forces in 218 randomly displaced supercells, with Born charges found by perturbation theory with r²SCAN.", "The strongest bonds set the cubic forces' share, which says little of a loosely held atom.", "The carriers' medians are weighted by the heat that each mode carries, and that of the free path needn't be the product of the other two. These medians follow whichever modes still carry the heat, so more scattering can raise them.", "Branches are counted from the lowest at each wavevector.", "The phonons' mesh has 2,926 wavevectors, and a listed mode's share of the heat is that of all its equivalent wavevectors together. The modes nearest Γ also stand for the longer waves that the mesh misses, so their shares, and those of the lowest frequencies, depend on the mesh.", "Tunnelling between branches is in the conductivity, and is left out of the shares of the heat and of the medians.", "The grains' walls are taken to scatter every phonon. The values by axis within one grain include tunnelling.", "The crystal is taken as perfectly ordered, and any mixing of its elements on one kind of site, as in a solid solution, would usually lower the conductivity, and greatly if their masses differ widely.", "Wavevectors q are in the reciprocal axes of the conventional cell.", "The remaining notes are on the crystal's structure and ground state.", "The gap in r²SCAN is typically 20 to 30% too narrow, by our tests."], "caution": "The crystal's structure or ground state is in some doubt; see the notes after the results.", "values": {"conductivity_W_per_m_K": 27, "conductivity_by_axis_W_per_m_K": {"a": 38, "b": 22, "c": 20}, "isotopically_pure_conductivity_W_per_m_K": 28, "conductivity_in_100_nm_grains_W_per_m_K": 16, "conductivity_by_axis_within_one_100_nm_grain_W_per_m_K": {"a": 23, "b": 13, "c": 12}, "frequency_below_which_heat_is_carried_in_100_nm_grains_cm-1": {"50%": 124, "90%": 268}, "percent_of_heat_by_the_lowest_three_branches_in_100_nm_grains": 81, "lattice_thermal_diffusivity_mm2_per_s": 10, "isochoric_heat_capacity_MJ_per_m3_K": 2.65, "heat_carriers": {"median_free_path_nm": 51, "median_speed_km_per_s": 3.9, "median_lifetime_ps": 12, "percent_of_heat_capacity_that_carries_half_the_heat": 2.3}, "frequency_below_which_heat_is_carried_cm-1": {"50%": 93, "90%": 213}, "percent_of_heat_by_frequency_cm-1": {"0 to 50": 20, "50 to 100": 33, "100 to 150": 23, "150 to 200": 13, "200 to 250": 5, "250 to 300": 3, "over 300": 5}, "percent_of_heat_by_branch": {"1": 29, "2": 35, "3": 25, "4": 4, "5": 1, "6": 3, "7 to 15": 5}, "modes_that_carry_the_most_heat": [{"branch": 3, "at": "q = (1/19, 1/7, 1/11)", "equivalent_wavevectors": 8, "frequency_cm-1": 64, "speed_km_per_s": 7.5, "lifetime_ps": 32, "percent_of_heat": 1.6}, {"branch": 3, "at": "q = (1/19, 1/7, 0)", "equivalent_wavevectors": 4, "frequency_cm-1": 52, "speed_km_per_s": 8.3, "lifetime_ps": 45, "percent_of_heat": 1.5}, {"branch": 3, "at": "q = (0, 1/7, 0)", "equivalent_wavevectors": 2, "frequency_cm-1": 33, "speed_km_per_s": 6.3, "lifetime_ps": 150, "percent_of_heat": 1.4}, {"branch": 2, "at": "q = (0, 0, 1/11)", "equivalent_wavevectors": 2, "frequency_cm-1": 28, "speed_km_per_s": 4.4, "lifetime_ps": 230, "percent_of_heat": 1.4}, {"branch": 2, "at": "q = (1/19, 1/7, 0)", "equivalent_wavevectors": 4, "frequency_cm-1": 34, "speed_km_per_s": 5.8, "lifetime_ps": 84, "percent_of_heat": 1.4}, {"branch": 1, "at": "q = (1/19, 1/7, 0)", "equivalent_wavevectors": 4, "frequency_cm-1": 28, "speed_km_per_s": 4.2, "lifetime_ps": 150, "percent_of_heat": 1.3}, {"branch": 2, "at": "q = (0, 1/7, 0)", "equivalent_wavevectors": 2, "frequency_cm-1": 17, "speed_km_per_s": 3.4, "lifetime_ps": 450, "percent_of_heat": 1.3}, {"branch": 2, "at": "q = (0, 1/7, 1/11)", "equivalent_wavevectors": 4, "frequency_cm-1": 30, "speed_km_per_s": 4.2, "lifetime_ps": 140, "percent_of_heat": 1.2}], "heat_capacity_weighted_anharmonic_linewidth_percent_of_frequency": 1.5, "cubic_forces_at_classical_thermal_displacements_percent_of_harmonic": 19, "four_phonon_percent_of_heat_carrying_phonons_scattering": 10, "tunnelling_percent_of_conductivity": 1}, "structure": {"cell": {"a": 3.067, "b": 9.223, "c": 4.873}, "sites": [["Ge", "4d", 0, 0.1756, 0], ["O", "2a", 0, 0, 0.1405], ["N", "4d", 0, 0.2948, 0.3039]], "relaxed_in": "r²SCAN", "starting_structure": "a calculated one from the Alexandria database"}, "ground_state": {"method": "r²SCAN", "program": "dft", "energy_above_hull_meV_per_atom": 31, "magnetic_order": "none"}, "notes_on_the_results": {"notes": ["The conductivity would be 13% higher without four-phonon scattering, and 2% lower in the relaxation-time approximation.", "Our own correction for the longest sound waves, which phono3py's mesh samples poorly, gives 8% of the conductivity.", "By the fitted force constants, the lowest optical mode at Γ is 192 cm⁻¹, moving the atoms mostly along a, with 90% of its kinetic energy on Ge; and the lowest mode of the waves that double the cell, at q = (0, 1/2, 1/2), is 54 cm⁻¹, with 73% of its kinetic energy on Ge, 14% on N and 13% on O. A mode can be low because its atoms are heavy, so these shares needn't show which atom is held most loosely.", "A separate calculation of its harmonic spectrum, by frozen waves, found no imaginary mode at its own wavevectors.", "The remaining notes are on the crystal's structure and ground state.", "Another structure of this formula, a measured one (COD 1001224) in space group Cmc2_1, lies 26 meV per atom below the crystal."]}, "run_times": {"this_property": ["Drawing of randomly displaced supercells: 1 s on 4 vCPUs (Intel Xeon).", "r²SCAN single point, 222 runs: from 5 s (20 atoms, 12 k-points) to 27 s (30 atoms, 12 k-points) on 4 vCPUs (Intel Xeon), summing to 46 min.", "r²SCAN DFPT permittivity and Born charges with their ground state (5 atoms, 128 k-points, further k-points of its own for the field's response): 12 s on 4 vCPUs (Intel Xeon).", "phono3py and FourPhonon, phonon Boltzmann transport with three-phonon scattering and randomly sampled four-phonon processes, after a fit of force constants to given forces (5 atoms, 2,926 three-phonon q-points): 7.5 min on 16 vCPUs (AMD EPYC).", "Together these used 5.1 vCPU-hours."]}}